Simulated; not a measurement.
{"formula": "MnIrAsO6", "space_group": "P-31c", "property": "magnetic ordering temperature, exchange couplings and magnons", "method": {"name": "r²SCAN linear response, with a classical Monte Carlo", "program": "The DFT code and UppASD 6.0.2"}, "notes": ["The spins are turned slightly, with all the electrons free to relax, and the energy is mapped on E = −Σ J e·e over pairs of unit vectors, so a positive J favours parallel spins.", "The response leaves out the U with which the crystal was relaxed.", "The Curie–Weiss temperature is much rougher than an ordering temperature, and can have the wrong sign where couplings compete.", "A coupling's neighbours are the number of such pairs that an atom of its first site has, on average.", "The values leave out spin–orbit coupling.", "The remaining notes are on the crystal's structure and ground state.", "The magnetic orders were compared without spin–orbit coupling, which is strong on Ir, and can change which is lowest.", "r²SCAN+U can choose the wrong magnetic order, or give one to a crystal that really has none."], "caution": "Some of these results are doubtful; see the notes after them.", "structure": {"cell": {"a": 4.996, "c": 8.939}, "sites": [["Mn", "2b", 0, 0, 0], ["Ir", "2c", "1/3", "2/3", 0.25], ["As", "2d", "2/3", "1/3", 0.25], ["O", "12i", 0.0168, 0.3658, 0.636]], "relaxed_in": "r²SCAN+U (U = 1.7 eV on Mn)", "starting_structure": "a calculated one from the Alexandria database"}, "values": {"curie_temperature_K": 402, "mean_field_temperature_K": 458, "curie_weiss_temperature_K": 458, "model_keeps_the_order": true, "magnon_bandwidth_meV": 101, "spin_wave_stiffness_meV_Å2": 582, "exchange_stiffness_pJ_per_m": 7.2, "mean_spins_with_what_they_induce_μB": {"Mn": 3.0}, "chief_couplings": [{"pair": "Mn–Mn", "distance_Å": 4.47, "neighbours": 2, "J_meV": 11.6}, {"pair": "Mn–Mn", "distance_Å": 5.0, "neighbours": 6, "J_meV": 5.6}, {"pair": "Mn–Mn", "distance_Å": 6.7, "neighbours": 6, "J_meV": 5.1}, {"pair": "Mn–Mn", "distance_Å": 6.7, "neighbours": 6, "J_meV": 2.1}, {"pair": "Mn–Mn", "distance_Å": 8.65, "neighbours": 6, "J_meV": 0.7}, {"pair": "Mn–Mn", "distance_Å": 9.74, "neighbours": 12, "J_meV": 0.45}, {"pair": "Mn–Mn", "distance_Å": 9.99, "neighbours": 6, "J_meV": 0.43}]}, "ground_state": {"method": "r²SCAN+U", "program": "dft", "energy_above_hull_meV_per_atom": 78, "magnetic_order": "ferrimagnetic"}, "notes_on_the_results": {"notes": ["An oxide or a halide without a gap is often a false metal, whose couplings can be far from the real crystal's.", "In this calculation it is a metal. The moment on Ir (0.84 μB) counts as induced, and not as a spin. Induced moments are by Hirshfeld's partitioning.", "All of one atom's couplings add up to: Mn +118 meV. The model fades them out between 12 and 24 Å, and each sum is of the faded ones, though the chief couplings are given whole.", "In the model this order is stable against every small turn, so no spiral, canting or other order lies lower.", "The magnons are from linear spin-wave theory without anisotropy. The higher magnons would be broadened by the electrons' spin flips.", "The response is on a k-mesh of 600 points, with a smearing of 0.1 eV.", "A metal's distant couplings converge slowly. In our test on 142 metals of up to 16 atoms, by the force theorem, a k-mesh 1.5 times as fine, with the couplings faded out by 36 Å, changed the mean-field temperature by a median 1%. It changed those stiffnesses and magnon speeds that we would give as values by a median 3%, and one in ten by over 14%, and it reversed the order's stability against small turns in 9 of the metals.", "The remaining notes are on the crystal's structure and ground state.", "The gap with spin–orbit coupling isn't given, since it didn't pass our checks.", "The crystal comes out as a metal with its U, which suits insulators: a U favours moments, and an order of charges or orbitals that would open a gap can be missed."]}, "run_times": {"this_property": ["r²SCAN single point (18 atoms, 75 k-points, spin-polarised, light settings): 20 s on 4 vCPUs (AMD EPYC).", "r²SCAN single point with exchange couplings (18 atoms, 600 k-points, spin-polarised): 15 min on 8 vCPUs (Intel Xeon).", "UppASD, classical Heisenberg Monte Carlo temperature scan with the model's ground state and spin waves (2 spins and 610 couplings per cell, supercells of some thousands of spins): 3.4 min on 2 vCPUs (AMD EPYC).", "Together these used 2.2 vCPU-hours."]}}